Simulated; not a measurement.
{"formula": "C14H17NO3", "space_group": "P-1", "property": "orbital make-up of the electronic states", "method": {"name": "r²SCAN+rVV10, with Löwdin's projections of the states", "program": "our DFT code", "known_error": "In our tests on 61 crystals, our DFT code and VASP agreed within 0.05 eV on a centre and 1 point on a share nine times in ten, but another choice of orbitals often changes a share by 10 to 60% of itself, and typically moves a centre by 0.1 eV, or by 0.3 for an early metal's d and 0.7 for a metal's p."}, "notes": ["Our DFT code projects the states on free atoms' orbitals, made orthogonal by Löwdin's method, and our own script averages over energy, so counts and shares are approximate.", "A shell's centre is the mean energy of the middle 80% of its filled states, over all its element's atoms, and its marks are the means around their 10% and 90% points. Its count includes its share of the bonds, so a formally empty shell has one too.", "Energies are from the valence-band top, and states are counted down to −12 eV. A shell may have gaps between its marks, so its centre is a mean and needn't be a level. Weight in a distant band can pull a mark far out, and the centre too.", "The shares of the highest filled and the lowest empty state are means over any states that are degenerate with them. Those within 0.3 eV can differ, since a flatter band nearby can outweigh that state.", "The rest of the states lies in shells that aren't named, such as most elements' outer s, or in no orbital, as between the atoms.", "The remaining notes are on the crystal's structure and ground state.", "In a crystal of molecules, the gap in r²SCAN+rVV10 was typically 35 to 45% narrower than by G₀W₀ in our tests."], "caution": "Some of these results are doubtful; see the notes after them.", "values": {"filled_shells": {"C 2p": {"electrons_per_atom": 2.8, "centre_eV": -4.81, "lower_mark_eV": -8.9, "upper_mark_eV": -1.5}, "H 1s": {"electrons_per_atom": 0.6, "centre_eV": -5.25, "lower_mark_eV": -9.4, "upper_mark_eV": -3.0}, "O 2p": {"electrons_per_atom": 4.6, "centre_eV": -3.92, "lower_mark_eV": -7.9, "upper_mark_eV": -1.0}, "N 2p": {"electrons_per_atom": 3.7, "centre_eV": -5.94, "lower_mark_eV": -10.6, "upper_mark_eV": -0.8}}, "shares_within_0.3_eV_of_the_valence_band_top_percent": {"C 2p": 71, "N 2p": 16, "O 2p": 11, "H 1s": 1, "the rest": 1}, "shares_within_0.3_eV_of_the_conduction_band_bottom_percent": {"C 2p": 83, "O 2p": 12, "H 1s": 1, "the rest": 4}, "shares_of_the_highest_filled_state_percent": {"C 2p": 74, "N 2p": 14, "O 2p": 11, "H 1s": 1, "the rest": 1}, "shares_of_the_lowest_empty_state_percent": {"C 2p": 84, "O 2p": 12, "H 1s": 1, "the rest": 3}}, "structure": {"cell": {"a": 5.222, "b": 8.906, "c": 13.52, "alpha": 75.07, "beta": 81.93, "gamma": 82.29}, "sites": [["C", "2i", 0.0294, 0.2721, 0.4346], ["C", "2i", 0.1038, 0.9498, 0.7347], ["C", "2i", 0.1485, 0.1678, 0.9401], ["C", "2i", 0.1451, 0.7932, 0.7838], ["C", "2i", 0.1916, 0.6228, 0.5373], ["C", "2i", 0.2206, 0.324, 0.3611], ["C", "2i", 0.2365, 0.4421, 0.85], ["C", "2i", 0.2893, 0.0201, 0.6586], ["C", "2i", 0.3563, 0.2805, 0.9045], ["C", "2i", 0.3693, 0.7027, 0.7554], ["C", "2i", 0.4362, 0.7839, 0.1704], ["C", "2i", 0.4446, 0.2296, 0.3248], ["C", "2i", 0.4705, 0.2977, 0.9993], ["C", "2i", 0.4881, 0.0687, 0.3697], ["H", "2i", -0.0099, 0.2098, 0.9908], ["H", "2i", 0.0736, -0.0178, 0.244], ["H", "2i", 0.0249, 0.1503, 0.4749], ["H", "2i", 0.0036, 0.7391, 0.8439], ["H", "2i", 0.0681, 0.148, 0.8751], ["H", "2i", 0.2028, 0.4489, 0.327], ["H", "2i", 0.2364, 0.0555, 0.9823], ["H", "2i", 0.2602, 0.1436, 0.6218], ["H", "2i", 0.2681, 0.7171, 0.1929], ["H", "2i", 0.3218, 0.3519, 0.0483], ["H", "2i", 0.3458, 0.0126, 0.429], ["H", "2i", 0.3671, 0.9037, 0.1329], ["H", "2i", 0.3665, 0.6313, 0.0218], ["H", "2i", 0.3952, 0.4952, 0.1848], ["H", "2i", 0.4607, 0.8174, 0.9554], ["H", "2i", 0.5079, 0.6178, 0.4449], ["H", "2i", 0.5184, 0.787, 0.2397], ["O", "2i", 0.0014, 0.4758, 0.8464], ["O", "2i", 0.2322, 0.4838, 0.583], ["O", "2i", 0.3497, 0.6921, 0.4585], ["N", "2i", 0.4161, 0.5455, 0.8074]], "relaxed_in": "r²SCAN+rVV10", "starting_structure": "a measured one from the Crystallography Open Database"}, "ground_state": {"method": "r²SCAN+rVV10", "program": "our DFT code", "energy_above_hull_meV_per_atom": 138, "magnetic_order": "none"}, "notes_on_the_results": {"notes": ["What a shell has below the lowest energy that is counted, as in the 2s bands of N, O and F, is left out, so its count can be short. That limit may run through a band here, so the marks and centres of N 2p may depend on it.", "The remaining notes are on the crystal's structure and ground state.", "Its volume ends 7% smaller than in the measured structure from which it began. The calculation leaves out thermal and zero-point expansion."]}, "run_times": {"this_property": ["Our DFT code, r²SCAN+rVV10 single point with density of states (70 atoms, 45 k-points, 385-point k-mesh for the density of states): 4.3 min on 16 vCPUs (Intel Xeon)."]}}